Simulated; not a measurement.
{"formula": "Ba3AsP", "space_group": "P2_1/c", "property": "Bader charges", "method": {"name": "r²SCAN+rVV10, with Bader's analysis of the density", "program": "our DFT code", "known_error": "In our tests on over 100 crystals, our DFT code's and VASP's mean charges of an element differed by 0.01 e in the median, and by about 0.3 e at most, in perchlorates, where our DFT code's match a calculation with all the electrons."}, "notes": ["A Bader charge is not an oxidation state: in a salt it's usually smaller, and in an alloy it also counts how the atoms share the space.", "Our own script averages the atoms' charges, and gives any maximum of the density on a bond between two like atoms of a non-metal or metalloid to those atoms."], "caution": "The crystal's structure or ground state is in some doubt; see the notes after the results.", "structure": {"cell": {"a": 9.278, "b": 8.899, "c": 9.068, "beta": 97.44}, "sites": [["Ba", "4e", 0.0706, 0.015, 0.231], ["Ba", "4e", 0.2888, 0.108, 0.5882], ["Ba", "4e", 0.3821, 0.6852, 0.5112], ["As", "4e", 0.0551, 0.7231, 0.0117], ["P", "4e", 0.4216, 0.0841, 0.2653]], "relaxed_in": "r²SCAN+rVV10", "starting_structure": "a calculated one from the Alexandria database"}, "values": {"mean_charges_e": {"Ba": 1.26, "As": -1.85, "P": -1.92}, "mean_basin_volumes_Å3": {"Ba": 31.4, "As": 46.5, "P": 44.9}}, "ground_state": {"method": "r²SCAN+rVV10", "program": "our DFT code", "energy_above_hull_meV_per_atom": 45, "magnetic_order": "none"}, "notes_on_the_results": {"notes": ["The remaining notes are on the crystal's structure and ground state.", "At its size, the gap in r²SCAN+rVV10 is typically 20 to 40% too narrow, by our tests, and can be under half the real one."]}, "run_times": {"this_property": ["Our DFT code, r²SCAN+rVV10 single point with Bader charges (20 atoms, 54 k-points): 26 s on 16 vCPUs (AMD EPYC)."]}}